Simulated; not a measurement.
{"material": "amorphous HfO₂", "defect": "Rh in place of Hf", "method": "These results are calculated by density functional theory, in the hybrid HSE06 unless a key names another functional. The film is modelled by 6 periodic cells, with no surface, which were chosen from 12 for a low energy and a wide gap. First the learned potential PET-MAD-S 1.6 quenched them from the melt at about 70 K/ps, with springs to keep hot anions from pairing. r²SCAN then aged each by keeping whichever of over 100 local disturbances lowered it, and r²SCAN+rVV10 relaxed it to zero stress. Plain r²SCAN then relaxed its atoms once more. Each site is a random Hf atom of a cell. The film only relaxes about the defect, and isn't melted or annealed with it, so an impurity that was there during growth may be bonded otherwise. Our plane-wave PAW DFT code relaxed each charge at fixed volume and spin, first in r²SCAN (500 eV) from distorted starts and from the neighbouring charges' structures, and then in HSE06 (450 eV) from the best of those, at Γ. Spin–orbit coupling and zero-point motion are left out. Charged cells have Kumagai and Oba's correction, and vertical levels that of Gake et al., both in our own code, with the film's dielectric constants from perturbation theory in r²SCAN, at Γ in one to three of its cells.", "known_error": "In our tests, mostly on vacancies, H and main-group guests in oxides and nitrides, a site's thermodynamic level in HSE06 moved by 0.05 eV in VASP at the same structures (root mean square), by 0.2 in a cell four times as large, and by 0.2 with 60% more starts, which moved a mean of six sites by 0.1. Most hardly moved, and a few by 1 eV or more. Those starts moved HSE06's vertical levels by 0.4 eV, and formation energies in both HSE06 and r²SCAN by 0.2, apart from two sites in Si₃N₄. Where we compared them, HSE06's gaps of such cells lay from about 1.5 eV under measured ones (SiO₂ and AlN) to about 1 over (Nb₂O₅), so whether a level near an edge is in a real film's gap isn't settled.", "check_against_measurements": "In HSE06, eleven vertical levels in amorphous oxides were 0.9 eV from measured absorption, photoemission and detrapping energies (root mean square), which misses our bar of 0.6, though an absorption also has the attraction that these leave out. The error in a change was 1.2 eV, against 2.1 for predicting none. HSE06's thermodynamic levels in two silicate glasses failed against redox potentials in melts: under 80% of pairs were in order, and changes were worse than predicting none. A melt compensates each charge and these cells don't, and the errors follow the defect's charge, by about 1 eV for each unit.", "definitions": "A level is the Fermi level at which two relaxed charges are equal in energy, whatever barrier lies between them. A vertical level keeps the atoms of its first charge, and has no attraction between electron and hole. Each method's edges are its own highest filled and lowest empty levels of the same cell with nothing added. They can be tail states, and they and the film's own traps can lie on the miscoordinated atoms that a fast quench leaves. U is the level at which a charge gains an electron less that at which it loses one. It is given only at sites where every carrier is on or beside the defect, and the spin on the Rh changes in both steps with no bond between anions made or broken, so its mean needn't be the difference of the mean levels. A carrier counts as spread if under about half of it lies in a sphere of 15 atoms' volume. So small a cell can't hold a shallow, hydrogen-like state. A state with no unpaired electron is spin-restricted. Each method has its own state of each charge, which is the lowest that it found, except that one with a spread carrier has to be 0.7 eV lower to count, and one with a carrier trapped elsewhere 0.5 eV. Charges that weren't tried can be lower, as the film itself can trap further carriers. A bond is any contact within 0.45 Å of the covalent radii's sum that no third atom bridges at over 80°. Formation energies have the Fermi level at the method's own valence edge, and exchange atoms with fcc Rh and hcp Hf. They leave out what the glass itself gained, where undoing the defect shows a gain. If the Rh held all the change, its formal valence would be the charge plus 4. An atom's spin or share is that in its Voronoi cell.", "charges_tried": ["+1", "0", "−1", "−2", "−3"], "site": "3 of 6", "place_angstrom": [2.1, 4.07, 8.31], "bonds_of_the_Hf_that_was_there_in_r2scan": "O at 2.04, O at 2.05, O at 2.06, O at 2.10, O at 2.14, O at 2.14 Å", "the_host_cells_atoms_by_number_of_bonds_in_r2scan": {"Hf": {"5": 1, "6": 13, "7": 21, "8": 1}, "O": {"2": 1, "3": 49, "4": 21, "5": 1}}, "structure_before_relaxing_made_from_the_r2scan_host": {"lattice_angstrom": [[10.938, -0.028, -0.03], [-0.025, 11.198, -0.152], [-0.032, -0.155, 10.97]], "positions_angstrom": {"Hf1": [6.68, 6.66, 3.52], "Hf2": [5.98, 1.16, 1.39], "Hf3": [10.53, 9.28, 6.73], "Hf4": [8.79, 0.35, 9.76], "Hf5": [5.12, 8.15, 1.07], "Hf6": [5.06, 5.29, 9.14], "Hf7": [2.03, 9.23, 1.51], "Hf8": [10.78, 1.2, 7.3], "Hf9": [0.88, 11.02, 4.26], "Hf10": [7.64, 8.37, 9.2], "Hf11": [6.44, 10.15, 6.79], "Hf12": [2.28, 2.23, 1.56], "Hf13": [10.41, 8.07, 0.11], "Hf14": [1.04, 5.84, 5.53], "Hf15": [5.57, 2.1, 8.78], "Hf16": [10.15, 6.3, 8.27], "Hf17": [4.31, 5.18, 5.21], "Hf18": [4.87, 4.41, 1.29], "Hf19": [6.79, 6.37, 6.71], "Hf20": [10.22, 4.42, 2.96], "Hf21": [9.7, 7.99, 3.35], "Hf22": [2.2, 5.89, 10.92], "Hf23": [1.15, -0.02, 10.28], "Hf24": [4.48, 10.11, 9.85], "Hf25": [7.17, 3.62, 3.73], "Hf26": [3.73, 8.35, 4.34], "Hf27": [1.99, 2.65, 5.27], "Hf28": [8.8, 1.16, 4.87], "Hf29": [8.14, 5.59, 0.51], "Hf30": [3.17, 10.43, 6.83], "Hf31": [6.45, 10.24, 3.34], "Hf32": [9.12, 10.87, 1.59], "Hf33": [5.0, 1.33, 5.14], "Hf34": [8.44, 3.49, 8.12], "Hf35": [10.64, 3.07, 10.77], "O36": [4.13, 3.11, 4.81], "O37": [10.12, 0.3, 3.44], "O38": [2.72, 10.81, 8.86], "O39": [5.93, 8.7, 10.24], "O40": [3.45, 8.84, 10.97], "O41": [2.77, 8.72, 6.07], "O42": [6.44, 3.84, 8.11], "O43": [6.55, 6.6, 8.76], "O44": [6.88, 2.2, 5.1], "O45": [9.47, 10.98, 6.2], "O46": [2.85, 4.48, 1.15], "O47": [9.28, 4.02, 1.08], "O48": [10.67, 6.25, 3.95], "O49": [9.57, 6.83, 1.56], "O50": [7.49, 10.39, 8.51], "O51": [5.23, 0.78, 10.31], "O52": [7.72, 0.53, 11.42], "O53": [2.3, 9.81, 3.5], "O54": [0.19, 7.32, 6.65], "O55": [2.79, 6.46, 4.64], "O56": [10.61, 10.83, 8.56], "O57": [3.47, 7.97, 2.3], "O58": [5.57, 10.28, 1.34], "O59": [8.95, 9.64, -0.3], "O60": [5.37, 0.91, 7.2], "O61": [8.14, 7.46, 4.57], "O62": [7.1, 8.33, 7.02], "O63": [10.7, 9.17, 4.68], "O64": [1.09, 4.36, 10.06], "O65": [9.1, 3.02, 3.86], "O66": [0.47, 6.8, 9.77], "O67": [8.19, 9.33, 2.62], "O68": [4.89, 10.07, 5.2], "O69": [5.29, 7.09, 5.11], "O70": [1.27, 7.32, 1.15], "O71": [0.41, 4.92, 7.39], "O72": [1.51, 1.97, 10.61], "O73": [8.54, 5.43, 7.22], "O74": [4.37, 6.29, 0.14], "O75": [7.69, 0.67, 2.88], "O76": [10.01, 2.09, 9.04], "O77": [4.01, 3.38, 8.98], "O78": [9.32, 4.5, 9.63], "O79": [0.77, 4.07, 4.46], "O80": [5.13, 5.16, 3.13], "O81": [9.46, 8.28, 8.15], "O82": [4.26, 2.41, 1.27], "O83": [7.54, 1.86, 9.11], "O84": [6.68, 6.8, 1.4], "O85": [0.9, 9.48, -0.3], "O86": [7.26, 10.9, 5.1], "O87": [6.61, 5.03, 5.09], "O88": [9.15, 2.34, 6.62], "O89": [2.61, 4.49, 6.27], "O90": [5.66, 8.41, 3.12], "O91": [1.95, 1.58, 3.46], "O92": [3.05, 0.81, 5.67], "O93": [2.23, 11.33, 0.97], "O94": [5.2, 0.71, 3.31], "O95": [0.23, 1.56, 5.35], "O96": [3.02, 5.78, 8.99], "O97": [1.09, 10.68, 6.47], "O98": [4.92, 5.58, 7.08], "O99": [10.31, 0.84, 0.31], "O100": [0.56, 3.38, 1.78], "O101": [10.72, 9.29, 1.93], "O102": [6.3, 4.62, -0.23], "O103": [8.11, 5.24, 2.87], "O104": [4.79, 9.66, 7.92], "O105": [6.48, 3.09, 1.97], "O106": [8.74, 6.89, 10.13], "O107": [1.59, 2.31, 7.4], "Rh108": [2.1, 4.07, 8.31]}}, "gap_in_hse06_ev": 5.76, "gap_in_r2scan_ev": 4.62, "levels": [{"charges": "+1/0", "above_valence_edge_in_hse06_ev": 1.07, "below_conduction_edge_in_hse06_ev": 4.69, "above_valence_edge_in_r2scan_ev": 0.63}, {"charges": "0/−1", "above_valence_edge_in_hse06_ev": 1.83, "below_conduction_edge_in_hse06_ev": 3.93, "above_valence_edge_in_r2scan_ev": 1.3}, {"charges": "−1/−2", "above_valence_edge_in_hse06_ev": 3.55, "below_conduction_edge_in_hse06_ev": 2.21, "above_valence_edge_in_r2scan_ev": 2.84}, {"charges": "−2/−3", "above_valence_edge_in_hse06_ev": 4.51, "below_conduction_edge_in_hse06_ev": 1.25, "above_valence_edge_in_r2scan_ev": 3.62}], "vertical_levels": [{"from_charge": "+1", "to_charge": "0", "above_valence_edge_in_hse06_ev": 2.01, "below_conduction_edge_in_hse06_ev": 3.75}, {"from_charge": "0", "to_charge": "+1", "above_valence_edge_in_hse06_ev": 0.18, "below_conduction_edge_in_hse06_ev": 5.58}, {"from_charge": "0", "to_charge": "−1", "above_valence_edge_in_hse06_ev": 2.74, "below_conduction_edge_in_hse06_ev": 3.02}, {"from_charge": "−1", "to_charge": "0", "above_valence_edge_in_hse06_ev": 0.95, "below_conduction_edge_in_hse06_ev": 4.81}, {"from_charge": "−1", "to_charge": "−2", "above_valence_edge_in_hse06_ev": 5.32, "below_conduction_edge_in_hse06_ev": 0.44}, {"from_charge": "−2", "to_charge": "−1", "above_valence_edge_in_hse06_ev": 1.77, "below_conduction_edge_in_hse06_ev": 3.99}, {"from_charge": "−2", "to_charge": "−3", "above_valence_edge_in_hse06_ev": 5.61, "below_conduction_edge_in_hse06_ev": 0.15}, {"from_charge": "−3", "to_charge": "−2", "above_valence_edge_in_hse06_ev": 3.34, "below_conduction_edge_in_hse06_ev": 2.42}], "u_by_charge_in_hse06_ev": {"0": 0.75, "−1": 1.72, "−2": 0.97}, "states_in_hse06": [{"charge": "+1", "unpaired_electrons": 2, "carriers": "on or beside the defect", "lowest_of_the_charges_tried_at_fermi_levels": "below 1.07 eV", "formation_energy_in_r2scan_ev": 8.84, "correction_included_in_hse06_ev": -0.04, "bonds_of_the_added_Rh": "O at 1.89, O at 1.93, O at 1.93, O at 1.98, O at 2.01, O at 2.11 Å", "atoms_with_most_spin": [{"atom": "Rh108", "spin": 0.85}, {"atom": "O64", "spin": 0.58, "from_the_added_atom_angstrom": 1.9, "bonds": "Rh at 1.93, Hf at 2.16, Hf at 2.20 Å"}, {"atom": "O71", "spin": 0.14, "from_the_added_atom_angstrom": 1.9, "bonds": "Rh at 1.89, Hf at 2.11, Hf at 2.22 Å"}, {"atom": "O96", "spin": 0.12, "from_the_added_atom_angstrom": 1.9, "bonds": "Rh at 1.93, Hf at 2.12, Hf at 2.16 Å"}], "unpaired_electrons_tried_in_either_method": [0, 2, 4], "starts": {"HSE06": 3, "r²SCAN": 15}, "largest_force_ev_per_angstrom": 0.038, "relaxed_positions_of_atoms_that_moved_over_0.15_angstrom": {"O64": [1.24, 4.17, 9.91], "O66": [0.45, 6.58, 9.85], "O71": [0.56, 4.97, 7.43], "O107": [1.53, 2.46, 7.42], "Rh108": [2.11, 4.19, 8.18]}}, {"charge": "0", "unpaired_electrons": 1, "carriers": "on or beside the defect", "lowest_of_the_charges_tried_at_fermi_levels": "above 1.07 eV and below 1.83 eV", "formation_energy_in_r2scan_ev": 9.48, "bonds_of_the_added_Rh": "O at 1.89, O at 1.93, O at 2.00, O at 2.02, O at 2.03, O at 2.16 Å", "atoms_with_most_spin": [{"atom": "Rh108", "spin": 0.68}, {"atom": "O96", "spin": 0.12, "from_the_added_atom_angstrom": 1.9, "bonds": "Rh at 1.93, Hf at 2.13, Hf at 2.16 Å"}, {"atom": "O71", "spin": 0.12, "from_the_added_atom_angstrom": 1.9, "bonds": "Rh at 1.89, Hf at 2.10, Hf at 2.20 Å"}], "unpaired_electrons_tried_in_either_method": [1, 3, 5], "starts": {"HSE06": 1, "r²SCAN": 9}, "largest_force_ev_per_angstrom": 0.038, "relaxed_positions_of_atoms_that_moved_over_0.15_angstrom": {"O71": [0.56, 4.98, 7.42], "O107": [1.53, 2.47, 7.41], "Rh108": [2.12, 4.23, 8.18]}}, {"charge": "−1", "unpaired_electrons": 0, "carriers": "on or beside the defect", "lowest_of_the_charges_tried_at_fermi_levels": "above 1.83 eV and below 3.55 eV", "formation_energy_in_r2scan_ev": 10.77, "correction_included_in_hse06_ev": 0.22, "bonds_of_the_added_Rh": "O at 2.00, O at 2.03, O at 2.04, O at 2.05, O at 2.06, O at 2.19 Å", "other_minima": [{"uncorrected_energy_over_this_in_hse06_ev": 0.89, "unpaired_electrons": 2}], "unpaired_electrons_tried_in_either_method": [0, 2, 4], "starts": {"HSE06": 2, "r²SCAN": 13}, "largest_force_ev_per_angstrom": 0.01, "relaxed_positions_of_atoms_that_moved_over_0.15_angstrom": {"O107": [1.49, 2.44, 7.38], "Rh108": [2.14, 4.21, 8.2]}}, {"charge": "−2", "unpaired_electrons": 1, "carriers": "on or beside the defect", "lowest_of_the_charges_tried_at_fermi_levels": "above 3.55 eV and below 4.51 eV", "formation_energy_in_r2scan_ev": 13.62, "correction_included_in_hse06_ev": 0.59, "bonds_of_the_added_Rh": "O at 2.05, O at 2.07, O at 2.07, O at 2.10, O at 2.28 Å", "atoms_with_most_spin": [{"atom": "Rh108", "spin": 0.82}], "other_minima": [{"uncorrected_energy_over_this_in_hse06_ev": 0.82, "unpaired_electrons": 3}], "unpaired_electrons_tried_in_either_method": [1, 3], "starts": {"HSE06": 2, "r²SCAN": 17}, "largest_force_ev_per_angstrom": 0.006, "relaxed_positions_of_atoms_that_moved_over_0.15_angstrom": {"Hf18": [4.88, 4.27, 1.09], "O47": [9.4, 4.15, 1.0], "O71": [0.18, 4.89, 7.1], "O77": [4.46, 3.46, 9.87], "O78": [9.46, 4.51, 9.48], "O80": [5.26, 5.04, 3.01], "O82": [4.25, 2.29, 1.39], "O84": [6.77, 6.98, 1.45], "O102": [6.51, 4.86, -0.18], "O105": [6.55, 3.03, 1.82], "O107": [1.48, 2.41, 7.36], "Rh108": [2.08, 4.24, 8.18]}}, {"charge": "−3", "unpaired_electrons": 0, "carriers": "on or beside the defect", "lowest_of_the_charges_tried_at_fermi_levels": "above 4.51 eV", "formation_energy_in_r2scan_ev": 17.24, "correction_included_in_hse06_ev": 1.19, "bonds_of_the_added_Rh": "O at 2.07, O at 2.07, O at 2.11, O at 2.15 Å", "other_minima": [{"uncorrected_energy_over_this_in_hse06_ev": 0.06, "unpaired_electrons": 2}], "unpaired_electrons_tried_in_either_method": [0, 2, 4], "starts": {"HSE06": 2, "r²SCAN": 16}, "largest_force_ev_per_angstrom": 0.015, "relaxed_positions_of_atoms_that_moved_over_0.15_angstrom": {"Hf15": [5.54, 2.12, 8.92], "Hf16": [10.18, 6.21, 8.15], "Hf18": [4.88, 4.26, 1.1], "Hf35": [10.75, 3.15, 10.67], "O47": [9.43, 4.19, 0.99], "O54": [0.35, 7.39, 6.7], "O64": [1.23, 4.3, 10.05], "O71": [-0.05, 4.89, 6.91], "O73": [8.37, 5.44, 7.29], "O77": [4.56, 3.42, 10.06], "O78": [9.49, 4.48, 9.44], "O79": [0.86, 4.07, 4.31], "O80": [5.27, 5.06, 3.04], "O82": [4.25, 2.28, 1.45], "O84": [6.78, 7.01, 1.48], "O102": [6.53, 4.91, -0.17], "O105": [6.55, 3.03, 1.84], "Rh108": [2.28, 4.18, 8.19]}}]}